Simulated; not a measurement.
{"formula": "ScIn(PO4)2", "space_group": "I-4m2", "property": "Pockels effect", "method": {"name": "r²SCAN perturbation theory for χ⁽²⁾, the Raman tensors, the Born charges and the vibrations at Γ, in a clamped cell at 0 K and at low optical frequency", "program": "The DFT code, with our own scripts for combining those by Veithen, Gonze and Ghosez's formula", "known_error": "In our tests on ten bulk crystals with gaps over 1.5 eV in r²SCAN, a main entry was typically 16% from the measured one and 0.6 to 1.3 times it, but three or four times off against films of AlN and GaN, and other entries were rougher."}, "notes": ["r is in Voigt's notation, with x, y and z along a, b and c. Symmetry gives the entries that aren't listed, and all change sign in the inverted crystal.", "Each largest value is over all polarisations of the light and directions of the field. The field's sense, which isn't given, is the one that makes r positive, and its parts' signs follow that.", "A field E changes the refractive index n by −n³rE/2.", "A direction in square brackets is a lattice vector's.", "The remaining notes are on the crystal's structure and ground state.", "The gap in r²SCAN is typically 20 to 30% too narrow, by our tests."], "values": {"largest_r_pm_per_V": 1.99, "largest_n3r_pm_per_V": 12.7, "largest_n3r_over_the_permittivity_along_the_field_pm_per_V": 1.33, "of_the_largest_r": {"light_polarised": "along [101]", "field": "at θ = 70° from z and φ = 0° from x", "electrons_part_pm_per_V": 0.54, "ions_part_pm_per_V": 1.45, "clamped_permittivity_along_the_field": 9.66, "vibrations_that_give_most": [{"frequency_cm-1": 296, "part_pm_per_V": 0.49, "kinetic_energy": "48% on O, 31% on Sc and 15% on P"}, {"frequency_cm-1": 174, "part_pm_per_V": 0.41, "kinetic_energy": "85% on O and 13% on In"}, {"frequency_cm-1": 974, "part_pm_per_V": 0.25, "kinetic_energy": "59% on O and 41% on P"}]}, "r_pm_per_V": {"r51": -1.89, "r13": -1.19}, "electrons_parts_pm_per_V": {"r51": -0.47, "r13": -0.53}, "ions_parts_pm_per_V": {"r51": -1.41, "r13": -0.66}, "refractive_indices_for_light_polarised": {"across c": 1.809, "along c": 1.91}}, "structure": {"cell": {"a": 6.642, "c": 5.847}, "sites": [["Sc", "2a", 0, 0, 0], ["In", "2c", 0, 0.5, 0.25], ["P", "2b", 0, 0, 0.5], ["P", "2d", 0, 0.5, 0.75], ["O", "8i", 0.177, 0, 0.6698], ["O", "8i", 0.319, 0, 0.0848]], "relaxed_in": "r²SCAN", "starting_structure": "a calculated one, made by putting other elements into a structure from the Materials Project or the Crystallography Open Database and relaxing it with the learned potential PET-OMat"}, "ground_state": {"method": "r²SCAN", "program": "dft", "energy_above_hull_meV_per_atom": 17, "magnetic_order": "none"}, "notes_on_the_results": {"notes": ["The electrons' response keeps r²SCAN's own gap, which is about 4.8 eV on its k-mesh, though a mesh can miss the band edges. The cell is clamped, as above its acoustic resonances, so the part that a piezoelectric strain adds is left out.", "The product n³r is largest for about the same light and field as r.", "The ratio of n³r to the clamped permittivity along the field is largest for about the same light and field as r."]}, "run_times": {"this_property": ["r²SCAN DFPT Raman tensors and χ⁽²⁾ with their ground state (12 atoms, 3×3×3 k-mesh, 4×4×4 k-mesh for the density and further k-points of its own for the field's response): 14 s on 16 vCPUs (AMD EPYC).", "r²SCAN DFPT Γ-point phonons, permittivity and Born charges with their ground state (12 atoms, 4×4×4 k-mesh, further k-points of its own for the field's response): 19 s on 16 vCPUs (AMD EPYC).", "Together these used 8.8 vCPU-minutes."]}}